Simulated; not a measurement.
{"formula": "VO(SeO3)·H2O", "space_group": "P-1", "property": "band gap and magnetic moments under pressure", "method": {"name": "r²SCAN+U+rVV10 (U = 1 eV on V), from cells of slightly less and more volume with the shape and atoms relaxed, at 0 K", "program": "dft", "known_error": "In our tests of r²SCAN on nine mostly stiff crystals without moments, the gap's dE/d ln V was on average 1.0 eV from the measured one and its dE/dP 7 meV per GPa, though a soft crystal's error per GPa can be many times that, and those tests say nothing of a magnet's slopes."}, "notes": ["Its molecules, chains or layers are only weakly bound to one another, so the modulus, and any slope per GPa, is rough.", "The remaining notes are on the crystal's structure and ground state.", "r²SCAN+U+rVV10 can choose the wrong magnetic order, or give one to a crystal that really has none.", "A U can give moments to a compound with one d electron that really has none, as it does the metal SrVO₃, and VO₂, whose ions really pair."], "caution": "Some of these results are doubtful; see the notes after them.", "structure": {"cell": {"a": 5.815, "b": 6.062, "c": 6.291, "alpha": 93.61, "beta": 101.22, "gamma": 116.16}, "sites": [["V", "2i", 0.2272, 0.2091, 0.1891], ["H", "2i", 0.3122, 0.7974, 0.0496], ["H", "2i", 0.4777, 0.8893, 0.2938], ["Se", "2i", 0.1524, 0.3082, 0.6596], ["O", "2i", 0.1105, 0.4016, 0.2102], ["O", "2i", 0.1271, 0.1111, 0.8584], ["O", "2i", 0.3071, 0.192, 0.5129], ["O", "2i", 0.3611, 0.9201, 0.1787], ["O", "2i", 0.3977, 0.5776, 0.8066]], "relaxed_in": "r²SCAN+U+rVV10 (U = 1 eV on V)", "starting_structure": "a calculated one from the Materials Project"}, "values": {"gap_slope_with_pressure_meV_per_GPa": -22.3, "gap_slope_with_log_volume_eV": 0.95, "least_direct_gap_slope_with_log_volume_eV": 0.43, "log_moment_slope_with_log_volume": 0.11, "hydrostatic_bulk_modulus_GPa": 42.6}, "ground_state": {"method": "r²SCAN+U+rVV10", "program": "dft", "energy_above_hull_meV_per_atom": 8, "band_gap_eV": 2.19, "magnetic_order": "antiferromagnetic", "kind_of_order_is_decided_in_this_method": false}, "notes_on_the_results": {"notes": ["With 2% less and more volume (steps of 0.02 in ln V), and the shape and atoms relaxed, in the same magnetic order, the pressure changes by +0.93 and −0.77 GPa, which is a bulk modulus of 42.6 GPa. Each 1% of volume changes a by 0.51%, b by 0.48% and c by 0.20%, and the angles too.", "The r²SCAN+U+rVV10 gap changes by −19 meV when squeezed and by +19 meV when stretched, so dE/d ln V is 0.95 eV and dE/dP is −22.3 meV per GPa.", "The least direct gap changes by −9 meV when squeezed and by +8 meV when stretched, so its dE/d ln V is 0.43 eV and its dE/dP is −10.2 meV per GPa.", "The integral of the spin density's size, which is 0.15 μB per atom, changes by −0.24% when squeezed and by +0.20% when stretched, so d ln m/d ln V is 0.11.", "A slope of under 1 eV in the volume is within the method's error, so even its sign is unsure.", "The remaining notes are on the crystal's structure and ground state.", "The magnetic order is undecided, since the lowest states are too close to rank with confidence.", "The gap depends on the order: in r²SCAN+U+rVV10 and on the same k-points, another state, with a net moment of 1.0 μB per formula unit, has a gap that is 0.19 eV narrower."]}, "run_times": {"this_property": ["r²SCAN+U+rVV10 relaxation in a fixed cell, 11 runs (36 atoms, 108 k-points, spin-polarised): from 64 s (4 steps) to 5.5 min (8 steps) on 16 vCPUs, summing to 28 min.", "r²SCAN+U+rVV10 single point with band energies, 3 runs (36 atoms, 108 k-points, bands at 63 k-points, spin-polarised): 45 to 49 s each on 16 vCPUs (AMD EPYC), summing to 2.4 min.", "Together these used 8.1 vCPU-hours."]}}